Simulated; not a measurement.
{"title": "The residual resistivity of amorphous W72Si18C10", "composition, at.%": {"W": 72.1, "Si": 17.9, "C": 10.0}, "series": ["The residual resistivity of amorphous W–Si–C with W:Si about 4:1", "The residual resistivity of amorphous W–Si–C with about 10 at.% C"], "method": "The Kubo–Greenwood formula, summed by our own script on the levels and velocities of plane-wave PAW DFT in VASP 6.6.1, in r²SCAN, PBEsol and LDA, all on structures that PBEsol relaxed at 520 eV on 2×2×2 k-points. Each method has one self-consistent run on each cell, on 8 other inequivalent k-points, at 400 eV, with a Gaussian smearing of 0.1 eV and the PBE PAW datasets C, Si and W. The runs have no spin, and no moments were tried. A periodic cell conducts perfectly by itself, so each one's conductivity, as a mean over directions, was summed with an added scattering rate η of 0.1 to 0.5 eV (a Lorentzian's half width), and fitted to 1/(ρ + aη) + cη. The result is the cells' mean ρ, and the extrapolation is our own. The atoms are at rest, so it leaves out phonons, as well as grain boundaries, surfaces, spin–orbit coupling and localisation beyond the cell.", "structures found by": "Three glasses of 140 atoms in a cube were quenched on the learned potential PET-MAD-XS, which has no spin, with every mass set to 40 u. Each random packing was held at 4200 K for 4 ps, cooled to 1260 K at a fixed volume, in 20 ps, and then further at zero pressure. The learned potential PET-MAD relaxed its atoms, and PBEsol then relaxed those and its volume. That is a far faster quench than any real one, and a deposited film may be less dense, differently ordered, partly crystalline or of several phases.", "our tests": "We haven't tested the size of the glass's cell, or the speed of its quench.", "lab check": "This method missed its lab check on glasses. r²SCAN (or PBEsol, for one with moments) was off by a factor of 1.5 on average, where our limit for passing is 1.35, against the measured resistivities of 14 amorphous alloys of transition metals with Si, Al or N. It was too low for 12 of them, and sevenfold too low for the richest in Si. It also put two of Ti with Si in the wrong order, among three pairs that differ only in composition. All were of two elements, only one had N, and none had Cu, Ru, Rh, Ir, B, C, O or two transition metals.", "results": {"r²SCAN": {"the residual resistivity, in µΩ·cm": 163, "the same from each cell alone, µΩ·cm": [163, 159, 165], "the same from η of 0.2 to 0.6 eV, µΩ·cm": 160, "states at the Fermi level, per eV and atom": 0.5}, "PBEsol": {"the residual resistivity, in µΩ·cm": 155, "the same from each cell alone, µΩ·cm": [155, 152, 158], "the same from η of 0.2 to 0.6 eV, µΩ·cm": 153, "states at the Fermi level, per eV and atom": 0.55}, "LDA": {"the residual resistivity, in µΩ·cm": 153, "the same from each cell alone, µΩ·cm": [153, 149, 156], "the same from η of 0.2 to 0.6 eV, µΩ·cm": 151, "states at the Fermi level, per eV and atom": 0.56}}, "the methods' range, as % of their mean": 6, "each element's rough share of the states at the Fermi level within the atoms' spheres, in r²SCAN, %": {"W": 97, "Si": 2, "C": 1}, "the relaxed cells, in PBEsol": {"density, g/cm³": 16.1, "shortest and typical distance from an atom of the first element to the nearest of the second, Å": {"C–C": [2.67, 3.36], "C–Si": [2.03, 3.18], "C–W": [2.0, 2.07], "Si–Si": [2.37, 2.81], "Si–W": [2.36, 2.49], "W–W": [2.47, 2.63]}}, "the first cell": {"vectors, Å": [[12.598, 0.0, 0.0], [0.0, 12.598, 0.0], [0.0, 0.0, 12.598]], "atoms, Å": [["C", 3.11, 8.14, 7.67], ["C", 1.49, 2.23, 2.46], ["C", 11.34, 9.64, 9.83], ["C", 10.12, 2.58, 9.31], ["C", 5.27, 9.37, 12.43], ["C", 2.75, 3.5, 7.81], ["C", 8.28, 5.29, 4.59], ["C", 1.44, 10.27, 10.83], ["C", 10.88, 8.04, 11.92], ["C", 8.48, 10.73, 3.67], ["C", 5.76, 8.38, 4.52], ["C", 3.43, 12.05, 8.18], ["C", 2.37, 7.77, 11.93], ["C", 9.73, 6.44, 8.31], ["Si", 4.66, 10.64, 9.05], ["Si", 0.23, 4.43, 10.63], ["Si", 4.69, 3.81, 2.19], ["Si", 0.76, 10.42, 5.99], ["Si", 2.38, 3.21, 11.8], ["Si", 3.29, 5.94, 1.76], ["Si", 0.55, 1.23, 9.7], ["Si", 11.11, 9.05, 5.65], ["Si", 6.45, 11.12, 6.53], ["Si", 0.44, 10.18, 2.83], ["Si", 4.6, 12.54, 5.34], ["Si", 9.23, 12.56, 12.56], ["Si", 8.14, 6.85, 2.45], ["Si", 4.53, 2.79, 5.47], ["Si", 4.17, 12.5, 2.91], ["Si", 11.47, 0.04, 11.81], ["Si", 7.51, 9.39, 8.85], ["Si", 0.81, 5.62, 6.55], ["Si", 10.58, 1.49, 5.62], ["Si", 9.3, 5.6, 10.76], ["Si", 7.25, 1.74, 8.86], ["Si", 9.25, 2.76, 0.19], ["Si", 9.84, 2.3, 3.09], ["Si", 7.17, 4.38, 8.55], ["Si", 3.17, 12.15, 0.36], ["W", 6.61, 6.44, 4.43], ["W", 2.25, 11.81, 4.57], ["W", 11.59, 3.73, 6.5], ["W", 1.92, 8.15, 1.41], ["W", 9.6, 12.41, 3.86], ["W", 11.17, 1.35, 1.31], ["W", 3.02, 7.43, 9.93], ["W", 8.04, 1.17, 1.83], ["W", 3.22, 9.7, 11.91], ["W", 7.02, 8.33, 6.27], ["W", 12.35, 5.14, 4.25], ["W", 8.79, 10.26, 5.69], ["W", 6.66, 3.17, 0.43], ["W", 1.79, 5.77, 12.07], ["W", 8.56, 8.0, 11.22], ["W", 12.16, 12.29, 4.11], ["W", 8.47, 3.28, 10.44], ["W", 0.59, 6.49, 9.05], ["W", 10.58, 6.57, 2.5], ["W", 10.86, 4.13, 1.73], ["W", 0.78, 10.79, 0.19], ["W", 6.8, 8.22, 0.7], ["W", 8.14, 1.78, 4.78], ["W", 5.43, 10.44, 1.58], ["W", 9.39, 8.43, 7.47], ["W", 11.27, 1.12, 8.11], ["W", 4.5, 7.87, 2.86], ["W", 9.9, 4.11, 4.66], ["W", 1.19, 1.02, 12.03], ["W", 9.46, 0.49, 10.03], ["W", 6.29, 1.21, 6.58], ["W", 8.18, 11.01, 1.59], ["W", 6.0, 5.83, 1.65], ["W", 2.26, 6.49, 4.13], ["W", 4.95, 0.65, 9.11], ["W", 1.39, 8.02, 6.58], ["W", 7.09, 0.9, 11.34], ["W", 0.47, 8.42, 11.16], ["W", 4.19, 7.71, 5.7], ["W", 5.65, 3.24, 10.37], ["W", 8.74, 5.26, 0.58], ["W", 12.49, 7.81, 3.87], ["W", 3.18, 1.29, 6.95], ["W", 5.72, 1.93, 3.46], ["W", 4.79, 10.22, 4.4], ["W", 8.76, 0.07, 6.98], ["W", 11.42, 5.97, 12.22], ["W", 6.87, 3.86, 5.71], ["W", 5.11, 8.28, 8.17], ["W", 10.51, 10.18, 11.64], ["W", 3.42, 10.27, 6.79], ["W", 8.7, 5.55, 6.76], ["W", 10.27, 9.54, 3.31], ["W", 4.31, 1.44, 11.66], ["W", 10.76, 7.56, 9.76], ["W", 1.16, 0.2, 2.1], ["W", 7.6, 6.9, 8.93], ["W", 11.29, 6.74, 6.82], ["W", 3.35, 1.95, 1.42], ["W", 5.09, 5.89, 9.65], ["W", 12.11, 9.33, 7.96], ["W", 12.44, 2.52, 3.76], ["W", 1.99, 9.58, 8.94], ["W", 11.17, 11.55, 6.5], ["W", 9.36, 7.26, 4.75], ["W", 2.85, 2.07, 9.56], ["W", 10.8, 4.69, 8.94], ["W", 11.29, 2.54, 11.04], ["W", 9.72, 10.69, 8.82], ["W", 7.94, 10.59, 11.44], ["W", 11.13, 11.3, 1.52], ["W", 4.5, 5.02, 4.35], ["W", 2.23, 9.09, 4.32], ["W", 5.78, 0.35, 1.04], ["W", 2.15, 4.08, 3.04], ["W", 4.37, 7.25, 12.4], ["W", 12.48, 11.36, 9.98], ["W", 2.69, 11.96, 10.34], ["W", 4.84, 3.47, 7.9], ["W", 2.78, 4.66, 9.75], ["W", 5.87, 8.56, 10.62], ["W", 3.15, 5.82, 7.41], ["W", 4.4, 4.54, 12.35], ["W", 9.07, 2.86, 7.43], ["W", 6.76, 12.02, 3.88], ["W", 5.32, 11.4, 11.41], ["W", 1.99, 3.69, 5.74], ["W", 5.82, 5.92, 7.0], ["W", 7.09, 11.84, 8.96], ["W", 6.8, 5.78, 11.52], ["W", 11.95, 8.49, 1.12], ["W", 7.53, 3.93, 2.98], ["W", 0.55, 3.34, 0.83], ["W", 2.91, 10.43, 2.18], ["W", 2.69, 1.64, 4.13], ["W", 0.69, 3.35, 8.32], ["W", 7.31, 9.08, 3.37], ["W", 1.33, 12.09, 7.84], ["W", 0.57, 5.89, 1.83], ["W", 9.39, 8.61, 1.0], ["W", 0.54, 1.28, 6.06]]}, "run_times": ["melting and quenching, on the learned potential PET-MAD-XS, 3 runs (140 atoms): 683 to 1,026 s each on 4 vCPUs (Intel Xeon).", "relaxations with the learned potential PET-MAD, and not DFT, 3 runs (140 atoms): 19 to 31 s each on 4 vCPUs (Intel Xeon).", "PBEsol relaxation, in VASP, 5 runs (140 atoms): 637 to 3,219 s each on 32 vCPUs (AMD EPYC, Intel Xeon).", "r²SCAN single point with optical matrix elements, in VASP, 3 runs (140 atoms): 931 to 1,432 s each on 32 vCPUs (AMD EPYC).", "PBEsol single point with optical matrix elements, in VASP, 3 runs (140 atoms): 536 to 826 s each on 32 vCPUs (AMD EPYC, Intel Xeon).", "LDA single point with optical matrix elements, in VASP, 3 runs (140 atoms): 482 to 1,119 s each on 32 vCPUs (AMD EPYC, Intel Xeon)."]}